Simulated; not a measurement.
{"formula": "Ca3.5Sr0.5IrO6", "space_group": "R-3c", "property": "random alloy", "of": {"alloy": "(Ca1-xSrx)4IrO6", "x": 0.125}, "method": {"name": "r²SCAN on a special quasirandom cell of 44 atoms, at 0 K and without the entropy of mixing; the gap is HSE06's without spin–orbit coupling, from that cell's highest filled level to its lowest empty one", "program": "The DFT code, and icet 4.0 for the arrangement", "known_error": "In our one test on a magnet of a 4d or 5d metal HSE06's gap was about 2 eV wider than the measured one, and in 44 magnetic insulators of 3d metals it missed by 0.7 eV on average."}, "notes": ["The gap is that of one small arrangement, whose outermost levels may lie on a few atoms, so it can differ in a larger cell.", "In our tests two codes' mixing energies differed by up to 1.3 meV per atom, which here would be 0.03 eV in the interaction parameter.", "Without a U, r²SCAN's gap in a compound with moments on an open d shell can be several times too narrow, or missing.", "HSE06 can hold up the moments of an open d shell, and open a false gap in a compound that is really a metal, or make a real gap far too wide.", "r²SCAN can choose the wrong magnetic order for an end member, or give one to a crystal that really has none.", "Spin–orbit coupling is left out, though it is strong on Ir, and can change or remove the moments, and with them the order and any gap.", "The cell holds only 2 Sr atoms, so it is a rough stand-in for a random alloy.", "Sr could take 2 kinds of site, and which it prefers wasn't sought.", "The formation energy is relative to fcc Ca, fcc Sr (ferromagnetic in r²SCAN, unlike the real metal; the moments lower that metal by about 8 meV per Sr atom), fcc Ir and O₂ molecules."], "values": {"band_gap_eV": 1.33, "mixing_energy_meV_per_atom": 14.1, "interaction_parameter_eV_per_shared_site": 0.354, "formation_energy_eV_per_atom": -2.57, "net_spin_moment_μB_per_atom": 0.09, "mean_sizes_of_spin_moments_in_atomic_spheres_μB": {"Ir": 0.46, "O": 0.06}, "density_g_per_cm3": 5.49, "volume_Å3_per_atom": 12.99, "volume_above_vegards_law_percent": 0.1}, "structure": {"cell": {"a": 9.371, "c": 11.273}, "sites": [[{"Ca": 0.875, "Sr": 0.125}, "6a", 0, 0, 0.25], [{"Ca": 0.875, "Sr": 0.125}, "18e", 0.362, 0, 0.25], ["Ir", "6b", 0, 0, 0], ["O", "36f", 0.0329, 0.1922, 0.3974]], "relaxed_in": "r²SCAN", "starting_structure": "one between the relaxed Ca4IrO6 and Sr4IrO6, both begun in the structure of Ca4IrO6, which is a measured one from the Crystallography Open Database"}, "ground_state": {"method": "r²SCAN", "program": "dft", "energy_above_hull_meV_per_atom": 48}, "notes_on_the_results": {"notes": ["Among measured and predicted phases the hull is of CaO (Fm-3m), Ca5Ir3O12 (P-62m), Sr2CaIrO6 (P2_1/c) and Ir, and lies 34 meV per atom below the end members in this structure, from which the mixing energy is taken.", "The mixing energy takes the end members on the cell's own k-points, and would be 14.1 meV per atom with them on their usual meshes. In our tests on small cells of metals, the k-points left errors of up to 4 meV per atom in the mixing energy.", "The cell's spins were started in the ferromagnetic order that was found for Ca4IrO6, but any on Sr as they lie in Sr4IrO6. No other start was tried, so a lower state may exist, and a real alloy's spins may be disordered. The mixing energy is taken from each end member's own lowest state, which for Sr4IrO6 is ferromagnetic.", "The structure is the supercell's average, in Ca4IrO6's symmetry, and the atoms lie up to 0.13 Å from its sites. A learned potential took the relaxation's first steps, and DFT finished it."]}, "run_times": {"this_property": ["r²SCAN single point, 3 runs (22 atoms): from 9 s (108 k-points, light settings) to 14 s (80 k-points, spin-polarised, light settings) on 4 vCPUs (AMD EPYC), summing to 35 s.", "r²SCAN single point, 23 runs (spin-polarised): from 8 s (22 atoms, 108 k-points, light settings) to 2.8 min (44 atoms, 216 k-points) on 16 vCPUs (AMD EPYC), summing to 13 min.", "r²SCAN relaxation, 6 runs (spin-polarised): from 18 s (22 atoms, 128 k-points, 5 steps) to 2.1 min (44 atoms, 72 k-points, 7 steps) on 16 vCPUs (AMD EPYC), summing to 6.3 min.", "r²SCAN single point with band energies, 4 runs (22 atoms, 320 k-points, spin-polarised): from 33 s (bands at 10 k-points) to 56 s (bands at 218 k-points) on 16 vCPUs (AMD EPYC), summing to 2.9 min.", "r²SCAN single point with density of states (22 atoms, 100 k-points, 800-point k-mesh for the density of states, spin-polarised): 75 s on 16 vCPUs (AMD EPYC).", "r²SCAN+SOC single point with density of states (22 atoms, 100 k-points, 800-point k-mesh for the density of states): 11 min on 16 vCPUs (AMD EPYC).", "r²SCAN+SOC single point with band energies, 2 runs (22 atoms, 100 k-points): 3.4 min (bands at 15 k-points) and 6.8 min (with a search for the band edges over many further k-points) on 16 vCPUs (AMD EPYC).", "The learned potential PET-MAD, first guess at the structure, which DFT may not use (22 atoms): 15 s on 4 vCPUs (Intel Xeon).", "r²SCAN single point, 3 runs (22 atoms): from 17 s (108 k-points, light settings) to 25 s (32 k-points, spin-polarised) on 4 vCPUs (Intel Xeon), summing to 64 s.", "r²SCAN single point, 28 runs (spin-polarised): from 9 s (22 atoms, 108 k-points, light settings) to 11 min (44 atoms, 210 k-points) on 16 vCPUs (Intel Xeon), summing to 36 min.", "r²SCAN relaxation, 8 runs (spin-polarised): from 20 s (22 atoms, 128 k-points, 4 steps) to 6.2 min (88 atoms, 24 k-points, 6 steps) on 16 vCPUs (Intel Xeon), summing to 21 min.", "r²SCAN single point with band energies, 6 runs (spin-polarised): from 31 s (22 atoms, 128 k-points, bands at 22 k-points) to 19 min (44 atoms, 210 k-points, bands at 231 k-points) on 16 vCPUs (Intel Xeon), summing to 40 min.", "The learned potential PET-OMat, relaxations of the shaken end members, with the choice of their supercell (44 atoms): 38 s on 4 vCPUs (AMD EPYC).", "icet and the learned potential PET-OMat, search for a special quasirandom structure, and its relaxation to start DFT from (44 atoms): 50 s on 4 vCPUs (AMD EPYC).", "HSE06 single point with band energies (44 atoms, 3×3×3 k-mesh, bands at 4 k-points, spin-polarised): 7.1 min on 32 vCPUs (Intel Xeon).", "Together these used 42 vCPU-hours.", "Of these, the runs added for a random alloy's supercell (methods run: r²SCAN, a learned potential, HSE06) used 36 vCPU-hours.", "A calculation may also rest on runs that weren't added for it.", "Its runs, timed or not, include those on its pure end members."]}}